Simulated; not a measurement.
{"formula": "LiDySe2", "space_group": "R-3m", "property": "electric field gradients and quadrupole couplings", "method": {"name": "r²SCAN", "program": "our DFT code", "known_error": "In our tests on 74 crystals, 83 quadrupole couplings of various elements lay typically 10% from the measured ones, and within 25% four times in five, though small ones can be far off."}, "notes": ["The gradients are for atoms at rest. Vzz is the tensor's principal value of largest size. A coupling is the size of eQVzz/h, for the isotope's tabulated quadrupole moment Q (Stone, IAEA, INDC(NDS)-0833, 2021).", "Any hyperfine field from the 4f moments of Dy is left out.", "The remaining notes are on the crystal's structure and ground state.", "Dy is calculated as trivalent, with its 4f electrons held in the core, so their moment and levels are left out. Its PAW file is pslibrary's, regenerated with an added f projector that was set by agreement with VASP.", "The gap in r²SCAN is typically 20 to 30% too narrow, by our tests."], "caution": "The crystal's structure or ground state is in some doubt; see the notes after the results.", "values": {"sites": {"Li": {"Vzz_1e21_V_per_m2": 0.009, "asymmetry": 0.0, "Vzz_axis": "along c", "isotope": "7Li", "quadrupole_coupling_size_MHz": 0.0089, "highest_NQR_line_MHz": 0.0045}, "Dy": {"Vzz_1e21_V_per_m2": null}, "Se": {"Vzz_1e21_V_per_m2": -0.35, "asymmetry": 0.0}}}, "structure": {"cell": {"a": 4.054, "c": 19.463}, "sites": [["Li", "3a", 0, 0, 0], ["Dy", "3b", 0, 0, 0.5], ["Se", "6c", 0, 0, 0.2504]], "relaxed_in": "r²SCAN", "starting_structure": "a calculated one from the Materials Project"}, "ground_state": {"method": "r²SCAN", "program": "our DFT code", "energy_above_hull_meV_per_atom": 0, "magnetic_order_without_4f_moments": "none"}, "notes_on_the_results": {"notes": ["In 10²¹ V/m², Vzz comes out as +0.85 (asymmetry 0.00) at Dy. That isn't given as a value, since the 4f electrons are frozen as a round shell, which leaves out their own gradient.", "The remaining notes are on the crystal's structure and ground state.", "Learned potentials relaxed some other structures of this formula and put them higher, and DFT didn't calculate them, so one may still be lower."]}, "run_times": {"this_property": ["Our DFT code, r²SCAN single point with electric field gradients (4 atoms, 500 k-points): 6 s on 4 vCPUs (AMD EPYC)."]}}